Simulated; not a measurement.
{"formula": "V2FeCoIr2Al2", "space_group": "P-4m2", "property": "optical response and colour of a metal", "method": {"name": "r²SCAN", "program": "dft", "known_error": "In our tests on 21 metals, its reflectance near 633 nm missed the measured one by 4 percentage points in the median, but by 19 to 28 in copper, TiN and AuAl₂, and in an earlier test by 38 in VN."}, "notes": ["The spectrum is that of independent particles, without local fields or spin–orbit coupling. The free electrons' damping isn't calculated, but taken as 0.1 eV. The transitions between bands are smeared by 0.1 eV, and their lifetimes, which would smooth peaks and dips, are left out.", "A reflectance is a flat surface's at normal incidence, and the colour is that of its mirror reflection in daylight. They and ε are means over polarisations. The film is free-standing and has that mean ε, and the sunlight is AM1.5G. The sphere is far smaller than the wavelength, and a value for a range is a mean over photon energy. The dip is the lowest clear local minimum from 390 to 750 nm, and its place is only rough.", "These are the figures of the magnetic order that is given, and can change much with that order. The plasma energy and colour can be far off if the moments are false.", "The lowest plasmon is taken as the first energy at which ε₁ rises through zero with an ε₂ under 2, or under 5 if that zero is sharp. The strongest peak of energy loss can lie far higher. Over 8 eV ε₁ often grazes zero, so the plasmon can be many eV wide, and another zero could have counted. Its energy hasn't been tested against measurement.", "The remaining notes are on the crystal's structure and ground state.", "r²SCAN puts the magnetic metals Cr, Fe and Co too low in energy beside many of their compounds, so one that has been made can seem unstable, most of all where that element is among its competing phases.", "r²SCAN can give a metal moments that are too large, or that the real one lacks, and can choose the wrong order."], "caution": "The crystal's structure or ground state is in some doubt; see the notes after the results.", "values": {"unscreened_plasma_energy_of_free_electrons_eV": 2.89, "polarisation_of_plasmon_and_onset": "none, as they are those of the mean ε", "lowest_plasmon_eV": 20.1, "interband_onset_eV": null, "reflectance_percent": {"450 nm": 58, "550 nm": 49, "633 nm": 49, "650 nm": 49}, "permittivity_at_633_nm": {"ε1": 11, "ε2": 20}, "dip_in_reflectance": {"wavelength_nm": 580, "reflectance_percent": 48}, "interband_ε2": {"0.5 eV": 36, "0.75 eV": 36, "1 eV": 34, "1.25 eV": 27, "1.5 eV": 25, "2 eV": 20, "3 eV": 23, "5 eV": 10}, "colour_CIELAB": {"L*": 76, "a*": 1, "b*": -7, "C*": 7}, "sunlight_absorbed_by_an_opaque_piece_percent": 46, "daylight_through_a_10_nm_film_percent": 19, "width_of_hyperbolic_range_eV": 0.0, "absorption_of_a_small_sphere_in_water_um2_per_um3": {"400 to 700 nm": 8.8, "700 to 1350 nm": 4.3}, "mean_interband_ε2_from_800_to_2500_nm": 31}, "structure": {"cell": {"a": 4.189, "c": 5.932}, "sites": [["V", "2g", 0, 0.5, 0.2444], ["Fe", "1a", 0, 0, 0], ["Co", "1c", 0.5, 0.5, 0.5], ["Ir", "1b", 0.5, 0.5, 0], ["Ir", "1d", 0, 0, 0.5], ["Al", "2g", 0, 0.5, 0.7449]], "relaxed_in": "r²SCAN", "starting_structure": "a calculated one from the Open Quantum Materials Database"}, "ground_state": {"method": "r²SCAN", "program": "dft", "energy_above_hull_meV_per_atom": 43, "magnetic_order": "ferrimagnetic", "kind_of_order_is_decided_in_this_method": false}, "notes_on_the_results": {"notes": ["The mean ε₁ first rises through zero at 0.44 eV, but with an ε₂ of 47 that is too damped to count as a plasmon. The lowest zero that is sharp, or has little loss, is the plasmon at 20.10 eV.", "Up to 8 eV, the mean ε₂ of the transitions between bands has a local peak of 29 at 2.6 eV. It is already over 1 at 0.3 eV, the lowest energy that is looked at, so no onset is given. A clear window, in which it stays under 1 just above the plasmon, is looked for only where the plasmon lies under 5 eV.", "The absorption of a small sphere of it in water has no strong, clear peak between 0.5 and 5 eV, but rises to 49 μm² per μm³ by 5 eV. The sphere's plasmon needs ε₁ near −3.5 and a small ε₂.", "The remaining notes are on the crystal's structure and ground state.", "The magnetic order is undecided, since the lowest states are too close to rank with confidence."]}, "run_times": {"this_property": ["r²SCAN single point with independent-particle optics (8 atoms, 864 k-points, 116 bands, k·p interpolation between the k-points, spin-polarised): 2.0 min on 4 vCPUs (AMD EPYC)."]}}